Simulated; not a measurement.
{"formula": "La2YFeBi", "space_group": "P4/mmm", "property": "magnetic ground state among collinear orders", "method": {"name": "r²SCAN+rVV10", "program": "dft", "known_error": "On metals of V to Ni other than oxides and halides in our tests, it told rightly whether a magnet has a net moment or is an antiferromagnet in 82 of 96, made strong magnets' net moments 14% too large on average, and gave moments to 13 of 22 that have no magnetic order. Its competing phases and elements may have used any of our builds. Put on one zero, their energies agreed within 0.13 meV per atom in nine of ten, but about one magnetic run in fifty ended in another state."}, "notes": ["The values leave out spin–orbit coupling.", "r²SCAN puts the magnetic metals Cr, Fe and Co too low in energy beside many of their compounds, so one that has been made can seem unstable, most of all where that element is among its competing phases."], "structure": {"cell": {"a": 5.001, "c": 5.532}, "sites": [["La", "2e", 0, 0.5, 0.5], ["Y", "1a", 0, 0, 0], ["Fe", "1b", 0, 0, 0.5], ["Bi", "1c", 0.5, 0.5, 0]], "relaxed_in": "r²SCAN+rVV10", "starting_structure": "a calculated one from the Alexandria database"}, "values": {"magnetic_order": "none", "kind_of_order_is_decided_in_this_method": true, "net_moment_μB_per_formula_unit": 0.0}, "ground_state": {"method": "r²SCAN+rVV10", "program": "dft", "energy_above_hull_meV_per_atom": 189}, "notes_on_the_results": {"notes": ["No lower state came from starting with parallel or opposed spins."]}}